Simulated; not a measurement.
{"formula": "Dy2Mn3Cu9P7", "space_group": "P-6", "property": "altermagnetism and spin splitting", "method": {"name": "r²SCAN", "program": "our DFT code", "known_error": "Its classing of a given order agreed with a second analysis for all 137 antiferromagnets in our tests, so it is as sure as the calculated order and structure."}, "notes": ["The class leaves out the moments of the 4f electrons that are held in the core, and so holds only while those have no order of their own.", "The remaining notes are on the crystal's structure and ground state.", "Dy is calculated as trivalent, with its 4f electrons held in the core, so their moment and levels are left out. Its PAW file is pslibrary's, regenerated with an added f projector that was set by agreement with VASP.", "r²SCAN can give a metal moments that are too large, or that the real one lacks, and can choose the wrong order."], "caution": "The crystal's structure or ground state is in some doubt; see the notes after the results.", "values": {"is_altermagnet_without_4f_moments": false, "largest_spin_moment_within_a_sphere_without_4f_moments_μB": 3.93}, "structure": {"cell": {"a": 9.527, "c": 3.768}, "sites": [["Dy", "1a", 0, 0, 0], ["Dy", "1d", "1/3", "2/3", 0.5], ["Mn", "3j", 0.4458, 0.2048, 0], ["Cu", "3j", 0.0966, 0.7227, 0], ["Cu", "3k", 0.0456, 0.2861, 0.5], ["Cu", "3k", 0.4997, 0.4489, 0.5], ["P", "1f", "2/3", "1/3", 0.5], ["P", "3j", 0.0835, 0.461, 0], ["P", "3k", 0.2461, 0.2048, 0.5]], "relaxed_in": "r²SCAN", "starting_structure": "a measured one from the Crystallography Open Database"}, "ground_state": {"method": "r²SCAN", "program": "our DFT code", "energy_above_hull_meV_per_atom": 0, "magnetic_order_without_4f_moments": "antiferromagnetic", "kind_of_order_is_decided_in_this_method": false}, "notes_on_the_results": {"notes": ["In the calculated order, spins are opposed in 2/3 of the Mn–Mn pairs at 3.17 Å and in none at 3.77 Å. The real crystal's pattern can be another.", "It isn't an altermagnet, since a translation takes one spin's atoms to the other's, which makes the two spins' bands the same at every k-point. None of the orders that were searched is one.", "The remaining notes are on the crystal's structure and ground state.", "The magnetic order is undecided, since the lowest states are too close to rank with confidence.", "A non-collinear magnetic order, of which none was calculated, is likely to be lower.", "In its magnetic order, a distortion shifts atoms by up to 0.03 Å, which is averaged out in the structure that is given.", "The ground state's bands, in r²SCAN, touch or overlap only slightly, and that functional can close a real gap."]}}